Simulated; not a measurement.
{"formula": "Hg6TiP4Cl7", "space_group": "Pa-3", "property": "a calculation that gave no result", "of": {"calculation": "a calculation of field gradients", "settings": {"element": "Hg", "spin_orbit": false}}, "method": {"name": "a calculation of field gradients, for the crystal as relaxed in r²SCAN", "program": "dft"}, "notes": ["The remaining notes are on the crystal's structure and ground state.", "r²SCAN can choose the wrong magnetic order, or give one to a crystal that really has none."], "caution": "The crystal's structure or ground state is in some doubt; see the notes after the results.", "structure": {"cell": {"a": 11.863}, "sites": [["Hg", "24d", 0.0394, 0.1946, 0.6992], ["Ti", "4a", 0, 0, 0], ["P", "8c", 0.2304, 0.2304, 0.2304], ["P", "8c", 0.3383, 0.3383, 0.3383], ["Cl", "4b", 0.5, 0.5, 0.5], ["Cl", "24d", 0.0395, 0.544, 0.3047]], "relaxed_in": "r²SCAN", "starting_structure": "a calculated one from the Materials Project"}, "ground_state": {"method": "r²SCAN", "program": "dft", "energy_above_hull_meV_per_atom": 0, "magnetic_order": "antiferromagnetic"}, "notes_on_the_results": {"notes": ["It was stopped before it finished.", "The remaining notes are on the crystal's structure and ground state.", "The spins lie 8.4 Å or more apart and hardly couple, so they would be paramagnetic at all but the lowest temperatures.", "In its magnetic order, a distortion shifts atoms by up to 0.01 Å, which is averaged out in the structure that is given.", "Without a U, the gap in r²SCAN of a compound with moments on an open d shell can be several times too narrow."]}, "run_times": {"this_calculation": ["r²SCAN single point with electric field gradients, with its SCF unconverged, 2 runs (72 atoms, 32 k-points, spin-polarised, 800 eV cutoff): 82 min to 2.4 h each on 32 vCPUs (Intel Xeon).", "r²SCAN single point with electric field gradients, out of memory (72 atoms, 32 k-points, spin-polarised, 800 eV cutoff): 1 s on 32 vCPUs (Intel Xeon).", "Together these used 120 vCPU-hours."]}}